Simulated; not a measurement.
{"formula": "AlTe", "space_group": "C2/m", "property": "relaxed structure and formation energy", "method": {"name": "r²SCAN+rVV10", "program": "dft", "known_error": "On layered crystals in our tests, it missed measured formation enthalpies by 0.08 eV per atom and volumes by 1.9% on average. Its competing phases and elements may have used any of our builds. Put on one zero, their energies agreed within 0.13 meV per atom in nine of ten, but about one magnetic run in fifty ended in another state."}, "notes": ["The values with spin–orbit coupling rest on a further run, with no atom moved. All the others leave it out.", "The hull is built from a list of measured and predicted phases of these elements, in the same method. Most of those were relaxed by a learned potential and then loosely by DFT, which in a few left the potential's cell as it was.", "The formation energy is relative to fcc Al and trigonal Te.", "Without spin–orbit coupling, a narrow gap in r²SCAN+rVV10 of a compound of Sb, Te, Hg or Tl can be too wide as well as too narrow."], "structure": {"cell": {"a": 10.295, "b": 4.07, "c": 6.592, "beta": 102.91}, "sites": [["Al", "4i", 0.1136, 0, 0.4533], ["Te", "4i", 0.3283, 0, 0.7763]], "relaxed_in": "r²SCAN+rVV10", "before_relaxation": {"source": "a calculated one from the Alexandria database", "space_group": "P-1", "cell": {"a": 4.105, "b": 5.548, "c": 7.438, "alpha": 78.09, "beta": 88.56, "gamma": 68.32}, "sites": [["Al", "2i", 0.1166, 0.2708, 0.459], ["Te", "2i", 0.3158, 0.8457, 0.7478]]}}, "values": {"formation_energy_eV_per_atom": -0.376, "energy_above_hull_meV_per_atom": 66, "cohesive_energy_eV_per_atom": 3.5, "band_gap_eV": 1.2, "gap_is_direct": false, "least_direct_gap_eV": 1.59, "density_g_per_cm3": 3.81, "volume_Å3_per_atom": 33.66, "magnetic_order": "none", "formation_energy_with_spin_orbit_eV_per_atom": -0.366, "band_gap_with_spin_orbit_eV": 1.14, "least_direct_gap_with_spin_orbit_eV": 1.55, "dimensions_of_bonding": 2, "is_polar": false, "nearest_neighbours_Å": {"Al–Al": 2.55, "Al–Te": 2.68}, "neighbours": {"Al": "1 Al at 2.55 Å and 3 Te (2 at 2.68 and 1 at 2.71 Å) [AlTe₃, with angles of 99 and 101°]", "Te": "3 Al (2 at 2.68 and 1 at 2.71 Å)"}, "lowest_mixture_of_other_formulas": [{"formula": "Al7Te10", "space_group": "R32", "share_of_atoms": 0.85, "formation_energy_eV_per_atom": -0.52, "structure_is_from": "the Materials Project"}, {"formula": "Al", "share_of_atoms": 0.15}], "energy_above_that_mixture_meV_per_atom": 66}, "notes_on_the_results": {"notes": ["DFT reaches this structure both by itself and after a learned potential has taken the relaxation's first steps. No distortion of lower symmetry was looked for, except any that an order of spins or orbitals brings, so the crystal may be unstable against one.", "The crystal's relaxation began in space group P-1 with 4 atoms in the primitive cell, and ended within 0.03 Å of the higher symmetry of space group C2/m.", "Through its 3 Te, Al shares edges with 2 Al, and corners with 2 Al (Al–Te–Al 99°).", "The strongest bonds, judged by their lengths, form layers, and the shortest contact between those is Te–Te at 4.07 Å.", "Another structure of this formula, one built by analogy with a form of GaTe, in space group C2/m too but with its atoms arranged differently, lies 63 meV per atom below the crystal. That structure has a formation energy of −0.438 eV per atom and 31.5 Å³ per atom, and is listed with 12 atoms in its primitive cell. On its own mesh of k-points, that structure's gap is 1.9 eV in r²SCAN+rVV10.", "No moments survive from a start with parallel spins.", "The band gap is indirect, from the zone-boundary point k = (1, 0, 0) to the zone-boundary point k = (0.5, 0.5, 0). The least direct gap lies at the zone-boundary point k = (1, 0, 0). Here k is in the reciprocal axes of the conventional cell."]}, "run_times": {"relaxation_and_ground_state": ["The learned potential PET-MAD, first guess at the structure, which DFT may not use (4 atoms): 14 s on 4 vCPUs (AMD EPYC).", "r²SCAN+rVV10 single point, 3 runs (4 atoms): from 7 s (60 k-points) to 19 s (72 k-points, spin-polarised) on 4 vCPUs (Intel Xeon), summing to 40 s.", "r²SCAN+rVV10 relaxation, 5 runs (4 atoms): from 7 s (60 k-points, 2 steps) to 26 s (80 k-points, 10 steps) on 4 vCPUs (Intel Xeon), summing to 73 s.", "r²SCAN+rVV10 relaxation (4 atoms, 315 k-points, 7 steps): 13 s on 16 vCPUs (Intel Xeon).", "r²SCAN+rVV10 single point with band energies, 2 runs (4 atoms, 72 k-points): 10 s (bands at 67 k-points) and 13 s (bands at 246 k-points) on 4 vCPUs (Intel Xeon).", "r²SCAN+rVV10+SOC single point with band energies (4 atoms, 60 k-points, bands at 11 k-points): 4 s on 16 vCPUs (AMD EPYC).", "Together these used 15 vCPU-minutes."]}}